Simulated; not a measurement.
{"formula": "Sc2AsSe", "space_group": "R-3m", "property": "plasma frequency and Fermi velocity", "method": {"name": "r²SCAN", "program": "The DFT code and BoltzTraP2 26.3.1", "known_error": "In our tests on 28 metals, its plasma frequencies missed the measured ones by 13% in the median and were mostly too high, most of all in the magnets Fe and FeSn, at 1.7 and 2.6 times the measured."}, "notes": ["BoltzTraP2 interpolated the bands from 663 irreducible k-points. The sums over the Fermi surface are at 300 K, without spin–orbit coupling. The plasma frequency is Drude's, unscreened. All electrons are taken to have one mean free path λ, which isn't calculated. Correlations that make electrons heavier are left out."], "structure": {"cell": {"a": 3.862, "c": 19.055}, "sites": [["Sc", "6c", 0, 0, 0.2548], ["As", "3a", 0, 0, 0], ["Se", "3b", 0, 0, 0.5]], "relaxed_in": "r²SCAN", "starting_structure": "a calculated one from the Alexandria database"}, "values": {"plasma_frequency_eV": 4.5, "rms_fermi_velocity_1e5_m_per_s": 6.11, "resistivity_times_mean_free_path_1e-16_ohm_m2": 15.5, "lowest_plasma_frequency_eV": 4.09, "highest_plasma_frequency_eV": 4.69, "resistivity_times_mean_free_path_along_best_axis_1e-16_ohm_m2": 14.4, "resistivity_times_mean_free_path_along_worst_axis_1e-16_ohm_m2": 18.1}, "ground_state": {"method": "r²SCAN", "program": "dft", "energy_above_hull_meV_per_atom": 6, "magnetic_order": "none"}, "notes_on_the_results": {"notes": ["The plasma frequency is 4.69 eV in the ab plane and 4.09 along c, with a root mean square of 4.50. On their own k-mesh, these sums have 0.43 states per eV and atom at the Fermi level.", "The resistivity times λ is 14.4 × 10⁻¹⁶ Ω m² in the ab plane and 18.1 along c, with a harmonic mean of 15.5.", "The remaining notes are on the crystal's structure and ground state.", "The crystal lies 6 meV per atom above another structure of this formula, one from Alexandria in space group P6_3/mmc."]}, "run_times": {"this_property": ["r²SCAN single point with band energies, 5 runs (4 atoms, 500 k-points): from 10 s (bands at 98 k-points) to 17 s (bands at 320 k-points) on 4 vCPUs (AMD EPYC), summing to 67 s.", "BoltzTraP2, band interpolation and Boltzmann transport, 3 runs (4 atoms, 3 bands): from 7 s (98 irreducible k-points) to 9 s (290 irreducible k-points) on 4 vCPUs (AMD EPYC), summing to 24 s.", "Together these used 6.1 vCPU-minutes."]}}